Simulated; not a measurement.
{"formula": "CuAuGa2O4", "space_group": "P-6m2", "property": "point defect", "of": {"defect": "Ga on Cu's site"}, "method": {"name": "r²SCAN supercell at one k-point, searched from several starting structures in PBEsol, corrected for its size, and set against HSE06's band edges", "program": "VASP 6.6.1, with our DFT code for the band edges and the permittivity, our DFT code for the search for higher spins, and pydefect 0.10.1 for the correction"}, "notes": ["Charges from +2 to 0 were calculated, in a supercell of 96 atoms whose images lie 10.3 Å apart. There, at one mean-value k-point, away from Γ, VASP relaxed eight defect structures with PBEsol, and then, with r²SCAN, the best at each charge that the defect held. A relaxation stops, often at its first step in the second functional, once it is predicted to gain under 4 meV more in the first or 8 meV in the second, and that gain is counted. One that runs out of steps may have up to 50 meV left. The size correction (after Kumagai and Oba) uses a static permittivity of 8.1 to 12.3 by axis.", "Only the nearest neighbours are listed, so longer bonds may be left out.", "The remaining notes are on the crystal's structure and ground state.", "r²SCAN binds monovalent Cu in oxides too weakly against divalent Cu and the metal, by about 0.1 eV for each Cu atom in our test against measurement. So it makes Cu₂O unstable against CuO and Cu, though the real one is stable.", "r²SCAN puts Cu's and Ag's filled d levels too high, so such a compound's gap is typically 0.8 to 1.5 eV too narrow, and can close."], "caution": "Some of these results are doubtful; see the notes after them.", "values": {"host_band_gap_eV": 1.49, "stable_charges": null, "transition_levels": [{"charges": "+2/+1", "above_valence_band_eV": null, "below_conduction_band_eV": null}, {"charges": "+1/0", "above_valence_band_eV": null, "below_conduction_band_eV": null}], "formation_energy_with_fermi_level_at_valence_band_top_eV": {"+2": null, "+1": null, "0": 3.29}, "formation_energy_with_fermi_level_in_mid_gap_eV": 3.29, "growth_for_these_energies": {"favours_the_defect": "most", "chemical_potentials_from_elements_at_0_K_eV": {"Ga": -3.11, "Cu": -0.14}, "in_equilibrium_with": ["the phases into which the crystal would decompose, in its place", "elemental Au", "solid CuO from the Materials Project", "solid Ga₂O₃ from the Materials Project", "solid CuAu₂ from Alexandria"]}, "opposite_growth": {"chemical_potentials_from_elements_at_0_K_eV": {"Ga": -3.57, "Cu": -0.44}, "in_equilibrium_with": ["the phases into which the crystal would decompose, in its place", "O₂ gas at 1000 K and 1 bar", "solid CuO from the Materials Project", "solid Ga₂O₃ from the Materials Project"], "adds_to_formation_energy_eV": 0.15}, "unpaired_electrons": {"+2": 0, "+1": 1, "0": 0}}, "structure": {"cell": {"a": 2.986, "c": 11.879}, "sites": [["Cu", "1a", 0, 0, 0], ["Au", "1d", "1/3", "2/3", 0.5], ["Ga", "2i", "2/3", "1/3", 0.2402], ["O", "2g", 0, 0, 0.1556], ["O", "2h", "1/3", "2/3", 0.3236]], "relaxed_in": "r²SCAN", "starting_structure": "a calculated one from the Open Quantum Materials Database"}, "ground_state": {"method": "r²SCAN", "program": "our DFT code", "energy_above_hull_meV_per_atom": 77, "magnetic_order": "none"}, "notes_on_the_results": {"notes": ["Aligned by the mean electrostatic potential, HSE06's valence-band top lies 0.51 eV below r²SCAN's, and its conduction-band bottom 0.31 eV above r²SCAN's, whose gap is 0.67 eV with the supercell's settings. These values leave out spin–orbit coupling, which narrows the ground state's gap by 0.09 eV. Unless it is said below, a deep level stays put while those edges move, so its depth changes by that edge's shift.", "At a charge of +2, it has 2 O at 1.85 Å, where Cu had 2 O at 1.85 Å, and lies 0.6 Å off the site. At a charge of +1, with one unpaired electron and 55% of the atoms' spin on two Cu and one Ga, it has 2 O at 1.93 Å, where Cu had 2 O at 1.85 Å, and lies 0.7 Å off the site. At a charge of 0, it has 2 O at 2.01 Å, where Cu had 2 O at 1.85 Å, and lies 0.7 Å off the site.", "These energies put the crystal 77 meV per atom above its competing phases of other formulas, so it is taken as level with them, which narrows the chemical potentials' range or fixes them.", "Where a closed shell's last filled and first empty orbitals lay close in energy and were at least partly localised, our DFT code relaxed it in r²SCAN both without spin and as a triplet. For the charge of +2, where they lay 0.18 eV apart, the triplet puts a hole into the valence band, and so isn't counted as a state of the defect; its total energy is 0.19 eV higher than the closed shell's. No state with opposed spins and no net moment was sought.", "The following capture's numbers are only for information, and aren't settled, since the energy of one of its two charges isn't. At a charge of +1 the defect can capture an electron from the conduction-band bottom, which frees 0.77 eV. The atoms then move, by 0.9 amu^½ Å in mass-weighted distance, and give 0.23 eV to phonons, so the emission peaks at 0.54 eV. Of that relaxation, 0.10 eV is the correction for the cell's size, mostly for the ions' polarisation beyond it. The motion and its forces are only those within the cell. By the forces that set off that motion, the phonons' mean energy is 61 meV. That makes the band 0.28 eV wide at half its height in the cold, and 0.31 eV at 300 K. The classical barrier to capture and the Huang–Rhys factor are too sensitive to the small forces that were left on the initial structure to be given. Any error in HSE06's gap passes into these energies. Stiff modes rule the phonons' mean energy, so a Huang–Rhys factor made from it would be a lower bound. In our tests in GaN, this method's emission peaks were 0.15 to 0.9 eV too low.", "No run was made at a negative charge, since the search stops where PBEsol shows no level of the defect's own for more electrons, so such a state isn't ruled out.", "This method gives each carrier all of its band edge's move from r²SCAN to HSE06, or none of it, though a carrier may really take a part. Carriers that several atoms near the defect share are given none, which may leave the calculated state too low at a charge of +2 and +1. So the energy at a charge of +2 or +1 turns on that, and isn't settled. That leaves the list of stable charges and the levels (+2/+1) and (+1/0) unsettled.", "These numbers aren't settled, and are only for information. The charges that came out stable are +2, +1 and 0. With the Fermi level at the valence-band top, the formation energy came out at 2.42 eV at a charge of +2 and 2.56 eV at +1. Counted from the valence-band top, the runs put the level (+2/+1) at 0.14 eV and the level (+1/0) at 0.72 eV.", "O₂ is taken as no richer than at 1000 K and 1 bar, and all else is at 0 K. No growth is in equilibrium with so unstable a crystal. Its own atoms' chemical potentials are on average 0.08 eV higher than those that are used, and one element's may be many times that, which would shift the formation energies, but not the levels."], "on_the_method": {"known_error": "This sort of defect wasn't checked systematically, but donors' levels deeper than 0.1 eV were 0.4 eV from measured ones on average, and anion vacancies' 0.6 eV; formation energies were 0.5 eV off for Schottky and Frenkel pairs, nearly all in halides, and a like calculation of neutral oxygen vacancies was 0.8 eV off."}}, "run_times": {"this_property": ["Our DFT code, r²SCAN single point (8 atoms, 128 k-points): 10 s on 4 vCPUs (Intel Xeon).", "Our DFT code, HSE06 single point with band energies (8 atoms, 243 k-points, bands at 2 k-points): 48 s on 16 vCPUs (Intel Xeon).", "Our DFT code, r²SCAN single point with band energies (8 atoms, 300 k-points, bands at 4 k-points): 9 s on 4 vCPUs (Intel Xeon).", "Our DFT code, r²SCAN DFPT Γ-point phonons, permittivity and Born charges with their ground state (8 atoms, 243 k-points, further k-points of its own for the field's response): 52 s on 16 vCPUs (Intel Xeon).", "pydefect, finite-size charge corrections, 9 runs: 2 to 4 s each on 4 vCPUs, summing to 30 s.", "Our DFT code, r²SCAN relaxation of a supercell's atoms, to compare its spins, 2 runs (96 atoms, 1 k-point): 88 s (2 steps) and 4.9 min (spin-polarised, 4 steps) on 4 vCPUs.", "Its runs, timed or not, include those on the perfect crystal, and any on an element, but not those behind its hull of competing phases."]}}